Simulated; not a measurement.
{"formula": "Zr2CoIr", "space_group": "Amm2", "property": "magnetic ground state among collinear orders", "method": {"name": "r²SCAN", "program": "dft", "known_error": "On metals of V to Ni other than oxides and halides in our tests, it told rightly whether a magnet has a net moment or is an antiferromagnet in 82 of 96, made strong magnets' net moments 14% too large on average, and gave moments to 13 of 22 that have no magnetic order. Its competing phases and elements may have used any of our builds. Put on one zero, their energies agreed within 0.13 meV per atom in nine of ten, but about one magnetic run in fifty ended in another state."}, "notes": ["The moments are spins alone, and a site's is that within a sphere whose radius is about 0.4 of its atom's shortest bond.", "A label such as Zr2 counts that element's sites, in the structure's order.", "The values with spin–orbit coupling rest on a further run, with no atom moved and the spins started along c. All the others leave it out.", "r²SCAN puts the magnetic metals Cr, Fe and Co too low in energy beside many of their compounds, so one that has been made can seem unstable, most of all where that element is among its competing phases.", "Plain r²SCAN's moments in the antiferromagnetic metals that we tested were about right where the measured ones are large, but 1 to 2 μB too high where those are about 2 μB or less. Plain r²SCAN also gives moments, small or large, to many metals that have no magnetic order."], "caution": "Some of these results are doubtful; see the notes after them.", "values": {"magnetic_order": "antiferromagnetic", "kind_of_order_is_decided_in_this_method": true, "net_moment_μB_per_formula_unit": 0.0, "site_moments_μB": {"Zr2": [0.15, -0.15], "Co": [1.08, -1.08], "Ir": [0.08, -0.08]}, "with_spin_orbit": {"sizes_of_spin_moments_μB": {"Zr": {"from": 0.01, "to": 0.15}, "Co": 1.08}}, "without_it_on_the_same_k_points": {"sizes_of_spin_moments_μB": {"Zr": {"from": 0.01, "to": 0.15}, "Co": 1.08}}, "list_of_orders": [{"order": "the ground state's order (spins opposed in none of the Co–Co pairs at 3.27 Å, none at 4.32 Å and all at 5.21 Å)", "energy_meV_per_magnetic_atom": -29}, {"order": "spins opposed in none of the Co–Co pairs at 3.27 Å, all at 4.32 Å and all at 5.21 Å", "energy_meV_per_magnetic_atom": -16.4}, {"order": "spins opposed in none of the Co–Co pairs at 3.27 Å, all at 4.32 Å and none at 5.21 Å", "energy_meV_per_magnetic_atom": -1.3}, {"order": "parallel spins", "energy_meV_per_magnetic_atom": 0}, {"order": "spins opposed in all of the Co–Co pairs at 3.27 Å, none at 4.32 Å and half at 5.21 Å", "energy_meV_per_magnetic_atom": 35}]}, "structure": {"cell": {"a": 4.306, "b": 3.328, "c": 9.807}, "sites": [["Zr", "2a", 0, 0, 0], ["Zr", "2b", 0.5, 0, 0.2831], ["Co", "2a", 0, 0, 0.7313], ["Ir", "2b", 0.5, 0, 0.5586]], "relaxed_in": "r²SCAN", "starting_structure": "a calculated one from the Alexandria database"}, "ground_state": {"method": "r²SCAN", "program": "dft", "energy_above_hull_meV_per_atom": 84}, "notes_on_the_results": {"notes": ["By their coarse meshes of k-points, the list's energies can be several meV off.", "The crystal lies 84 meV per atom above another structure of this formula, one built by analogy in space group Fm-3m.", "Spins are parallel out to 4.31 Å, and opposed in all of the Co–Co pairs at 5.18 Å and in none at 5.44 Å. The spins form alternating (001) layers, 4.9 Å apart.", "This is the lowest state found from ten collinear starts. The list's distances and energies, per Co, are from rougher runs with fewer k-points, on the structure relaxed from parallel spins. With the two compared states relaxed and with the full k-points, this state lies 29 meV per Co below parallel spins. The list leaves out further states, from +32 up."]}}